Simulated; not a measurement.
{"series": "Au adatoms on Cu(111), under strain", "what_changes": "the biaxial strain", "about": "These values are gathered from the members' own records, and the series may have further members that aren't given here. A pair of members is compared in the methods that have both. The methods disagree on it if two put it in opposite orders, each by more than any stated margin, and it's otherwise too close to tell if one is within that margin. Signs are counted likewise. A percentage is null where the mean size is within the margin. Agreement between methods doesn't show that they're right.", "quantities": [{"quantity": "barrier for hopping, in the easiest direction, in eV", "methods_and_checks": [{"for": ["3% of biaxial compression", "1.5% of biaxial compression", "1.5% of biaxial tension", "3% of biaxial tension"], "about": "Plane-wave PAW in the DFT code. Sites and paths were searched on a learned potential that was corrected to each member's first method, and were converged in every semilocal one, while any hybrid's values are single points. A barrier for hopping is the highest saddle on the lowest route that was found from the adatom's lowest site to a copy of it, less that site's energy. On flat faces, mostly of metals, r²SCAN+rVV10's barriers have a median error of 26% against 87 measurements, which misses our mark of 20%. No strained, capped, alloyed or partly covered metal was among them."}, {"for": ["no strain"], "about": "Plane-wave PAW in the DFT code. Sites and paths were searched on a learned potential that was corrected to each member's first method, and were converged in every semilocal one, while any hybrid's values are single points. A barrier for hopping is the highest saddle on the lowest route that was found from the adatom's lowest site to a copy of it, less that site's energy. On flat faces, mostly of metals, r²SCAN+rVV10's barriers have a median error of 26% against 87 measurements, which misses our mark of 20%."}], "members": [{"member": "3% of biaxial compression", "r²SCAN+rVV10": 0.04, "PBEsol": 0.04, "RPBE": 0.043}, {"member": "1.5% of biaxial compression", "r²SCAN+rVV10": 0.053, "PBEsol": 0.053, "RPBE": 0.053}, {"member": "no strain", "r²SCAN+rVV10": 0.063, "PBEsol": 0.063, "RPBE": 0.061}, {"member": "1.5% of biaxial tension", "r²SCAN+rVV10": 0.07, "PBEsol": 0.07, "RPBE": 0.067}, {"member": "3% of biaxial tension", "r²SCAN+rVV10": 0.075, "PBEsol": 0.075, "RPBE": 0.072}], "agreement": {"margin": 0.02, "all methods": {"on_each_member's_sign": {"agree": 5, "disagree": 0}, "on_each_pair's_order": {"agree": 2, "disagree": 0, "too_close_to_tell": 8}}, "PBEsol against r²SCAN+rVV10": {"on_each_member's_sign": {"agree": 5, "disagree": 0}, "on_each_pair's_order": {"agree": 4, "disagree": 0, "too_close_to_tell": 6}, "mean_difference": 0.0, "mean_absolute_difference_as_percent_of_the_mean_size": 0.0, "mean_absolute_difference_in_changes_between_members_as_percent_of_their_mean_size": null}, "RPBE against r²SCAN+rVV10": {"on_each_member's_sign": {"agree": 5, "disagree": 0}, "on_each_pair's_order": {"agree": 2, "disagree": 0, "too_close_to_tell": 8}, "mean_difference": -0.001, "mean_absolute_difference_as_percent_of_the_mean_size": 3.7, "mean_absolute_difference_in_changes_between_members_as_percent_of_their_mean_size": null}}}, {"quantity": "adsorption energy, in eV", "methods_and_checks": ["Plane-wave PAW in the DFT code. Sites and paths were searched on a learned potential that was corrected to each member's first method, and were converged in every semilocal one, while any hybrid's values are single points. An adsorption energy is from the clean slab and the free atom, and is negative where the atom binds. Against 26 measured adsorption energies of metal atoms, nearly all on metals, r²SCAN+rVV10's median error is 26% (0.53 eV; always guessing the measured median gives 15%), and it binds too strongly in 21. That misses our mark of 10%."], "members": [{"member": "3% of biaxial compression", "r²SCAN+rVV10": -3.379, "PBEsol": -3.233, "RPBE": -2.333}, {"member": "1.5% of biaxial compression", "r²SCAN+rVV10": -3.414, "PBEsol": -3.271, "RPBE": -2.383}, {"member": "no strain", "r²SCAN+rVV10": -3.461, "PBEsol": -3.322, "RPBE": -2.457}, {"member": "1.5% of biaxial tension", "r²SCAN+rVV10": -3.497, "PBEsol": -3.366, "RPBE": -2.471}, {"member": "3% of biaxial tension", "r²SCAN+rVV10": -3.492, "PBEsol": -3.365, "RPBE": -2.464}], "agreement": {"margin": 0.02, "all methods": {"on_each_member's_sign": {"agree": 5, "disagree": 0}, "on_each_pair's_order": {"agree": 7, "disagree": 0, "too_close_to_tell": 3}}, "PBEsol against r²SCAN+rVV10": {"on_each_member's_sign": {"agree": 5, "disagree": 0}, "on_each_pair's_order": {"agree": 9, "disagree": 0, "too_close_to_tell": 1}, "mean_difference": 0.137, "mean_absolute_difference_as_percent_of_the_mean_size": 4.0, "mean_absolute_difference_in_changes_between_members_as_percent_of_their_mean_size": 15.9}, "RPBE against r²SCAN+rVV10": {"on_each_member's_sign": {"agree": 5, "disagree": 0}, "on_each_pair's_order": {"agree": 7, "disagree": 0, "too_close_to_tell": 3}, "mean_difference": 1.03, "mean_absolute_difference_as_percent_of_the_mean_size": 29.8, "mean_absolute_difference_in_changes_between_members_as_percent_of_their_mean_size": 28.3}}}]}